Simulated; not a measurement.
{"formula": "C15H9F3O2", "space_group": "P2_1", "property": "Bader charges", "method": {"name": "r²SCAN+rVV10, with Bader's analysis of the density", "program": "our DFT code", "known_error": "In our tests on over 100 crystals, our DFT code's and VASP's mean charges of an element differed by 0.01 e in the median, and by about 0.3 e at most, in perchlorates, where our DFT code's match a calculation with all the electrons."}, "notes": ["Sites are numbered by element in the order of the structure's list, and are given only where an element's atoms differ by 0.05 e or more.", "A Bader charge is not an oxidation state: in a salt it's usually smaller, and in an alloy it also counts how the atoms share the space.", "Our own script averages the atoms' charges, and gives any maximum of the density on a bond between two like atoms of a non-metal or metalloid to those atoms.", "The remaining notes are on the crystal's structure and ground state.", "In a crystal of molecules, the gap in r²SCAN+rVV10 was typically 35 to 45% narrower than by G₀W₀ in our tests."], "structure": {"cell": {"a": 4.192, "b": 11.38, "c": 12.342, "beta": 93.86}, "sites": [["C", "2a", 0.0229, 0, 0.3449], ["C", "2a", 0.0172, 0.2385, 0.3993], ["C", "2a", 0.1607, 0.5809, 0.715], ["C", "2a", 0.1691, 0.6996, 0.6901], ["C", "2a", 0.1912, 0.104, 0.9997], ["C", "2a", 0.2075, 0.0402, 0.4348], ["C", "2a", 0.2068, 0.1594, 0.4626], ["C", "2a", 0.2548, 0.0546, 0.9011], ["C", "2a", 0.2563, 0.2226, 0.0152], ["C", "2a", 0.3853, 0.1222, 0.8201], ["C", "2a", 0.3806, 0.2927, 0.9366], ["C", "2a", 0.3874, 0.6237, 0.3716], ["C", "2a", 0.4085, 0.2073, 0.5537], ["C", "2a", 0.4189, 0.065, 0.7142], ["C", "2a", 0.4474, 0.2417, 0.8386], ["H", "2a", -0.0208, 0.408, 0.6773], ["H", "2a", 0.0174, 0.3306, 0.421], ["H", "2a", 0.0909, 0.0536, 0.0636], ["H", "2a", 0.2001, 0.963, 0.8843], ["H", "2a", 0.2821, 0.5536, 0.418], ["H", "2a", 0.3181, 0.7594, 0.7393], ["H", "2a", 0.3526, 0.9773, 0.4816], ["H", "2a", 0.4206, 0.3854, 0.9521], ["H", "2a", 0.4618, 0.7962, 0.2242], ["O", "2a", 0.2896, 0.9718, 0.6899], ["O", "2a", 0.4288, 0.3119, 0.5733], ["F", "2a", 0.1386, 0.6899, 0.3239], ["F", "2a", 0.1925, 0.2722, 0.1102], ["F", "2a", 0.3409, 0.5426, 0.8027]], "relaxed_in": "r²SCAN+rVV10", "starting_structure": "a measured one from the Crystallography Open Database"}, "values": {"mean_charges_e": {"C": 0.23, "H": 0.1, "O": -1.18, "F": -0.69}, "charges_of_unlike_sites_e": {"C1": 0.04, "C2": -0.01, "C3": 0.45, "C4": 0.03, "C5": 0.02, "C6": -0.03, "C7": -0.03, "C8": -0.02, "C9": 0.48, "C10": -0.01, "C11": 0.01, "C12": 0.5, "C13": 1.03, "C14": 1.04, "C15": -0.01}, "mean_basin_volumes_Å3": {"C": 9.9, "H": 6.2, "O": 17.5, "F": 15.5}}, "ground_state": {"method": "r²SCAN+rVV10", "program": "our DFT code", "energy_above_hull_meV_per_atom": 294, "magnetic_order": "none"}, "notes_on_the_results": {"notes": ["The basins leave out 2% of the cell, where the density is under 0.001 electrons per bohr³."]}, "run_times": {"this_property": ["Our DFT code, r²SCAN+rVV10 single point with Bader charges (58 atoms, 84 k-points): 26 s on 16 vCPUs (AMD EPYC)."]}}